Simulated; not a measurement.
{"formula": "Hf3Pt3As4", "space_group": "I-43d", "property": "refractive index and optical absorption", "method": {"name": "r²SCAN by independent particles, moved to HSE06's gap, without excitons, local fields, phonons or spin–orbit coupling", "program": "dft", "known_error": "In our tests on 54 crystals with direct gaps over 1.2 eV, it missed the refractive index measured below the gap by 3% on average, while Abbe numbers were about a quarter too high, and absorption near the edge was often only half the measured."}, "notes": ["If p, d or f levels of Pt form a band edge, spin–orbit coupling mixes them, which can brighten a weak or forbidden transition, though not one that parity forbids.", "The onsets share the error of HSE06's gap. In our tests on nine compounds of Pd, Pt or Ir without moments, none an oxide, fluoride or chloride, HSE06 missed the measured gap by 0.3 eV on average, either way.", "Coordinates of k are in the reciprocal axes of the conventional cell.", "The remaining notes are on the crystal's structure and ground state.", "The gap in r²SCAN is typically 20 to 30% too narrow, by our tests.", "With spin–orbit coupling a gap in r²SCAN is usually too narrow, so it needn't be nearer the real one than the gap without."], "caution": "Some of these results are doubtful; see the notes after them.", "structure": {"cell": {"a": 9.01}, "sites": [["Hf", "12a", 0.375, 0, 0.25], ["Pt", "12b", 0.875, 0, 0.25], ["As", "16c", 0.0913, 0.0913, 0.0913]], "relaxed_in": "r²SCAN", "starting_structure": "a calculated one from the Open Quantum Materials Database"}, "values": {"refractive_index_at_long_wavelengths": 4.45, "electronic_permittivity": 19.8, "refractive_index_at_589_nm": 6.57, "abbe_number": null, "onset_of_direct_absorption_at_1_per_μm_eV": 1.86, "onset_above_band_gap_eV": 0.21, "onset_of_direct_absorption_at_10_per_μm_eV": 1.89, "direct_absorption_at_589_nm_per_μm": 46, "efficiency_of_an_ideal_solar_cell_0.5_μm_thick_by_direct_absorption_percent": 22.3}, "ground_state": {"method": "r²SCAN", "program": "dft", "energy_above_hull_meV_per_atom": 102, "magnetic_order": "none"}, "notes_on_the_results": {"notes": ["Every transition is moved up by 0.32 eV, which makes the least direct gap 1.86 eV, as in HSE06. The band gap in HSE06 is 1.64 eV, and without phonons nothing is absorbed between the two.", "The transition across r²SCAN's least direct gap, at a point near k = (0.61, 0.06, 0), is weak: its Kane energy 2|p|²/m is 0.15 eV, as a mean over polarisations. The first transition at that point whose mean Kane energy is 1 eV or more lies 0.06 eV higher. But absorption is strong just above that gap, so the transition across the least direct gap doesn't describe the edge.", "Up to 9 eV, the mean ε₂, smoothed by 0.1 eV, has peaks of 28 at 2.9 eV and 11 at 6.7 eV.", "Light of 589 nm lies above the direct gap, so the index there is the real part of a complex one, which we haven't tested and which can change fast with the wavelength. The index doesn't rise from 656 nm to 486, where it is 6.74 and 5.34, so it has no Abbe number.", "Sunlight (AM1.5G) offers 24.3 mA/cm² above the band gap of 1.64 eV, of which a film 500 nm thick on a mirror, with no reflection at its front, absorbs 18.1 by direct transitions. With only the radiative loss of a perfect absorber with that gap, a film's efficiency would be 22.3%.", "Spin–orbit coupling, which is left out, narrows the least direct gap by 0.18 eV, and may move the onsets by as much.", "The remaining notes are on the crystal's structure and ground state.", "The ground state's band edges weren't searched for again with spin–orbit coupling, so its gap with that may be too wide."]}, "run_times": {"this_property": ["HSE06 single point with band energies (20 atoms, 4×4×4 k-mesh, bands at 5 k-points): 2.0 min on 32 vCPUs (Intel Xeon).", "r²SCAN single point with independent-particle optics (20 atoms, 4×4×4 k-mesh, 325 bands, k·p interpolation between the k-points): 3.6 min on 4 vCPUs (Intel Xeon).", "r²SCAN single point with independent-particle optics (20 atoms, 4×4×4 k-mesh, 1 k-point for the optics, 92 empty bands): 86 s on 4 vCPUs (Intel Xeon).", "Together these used 86 vCPU-minutes."]}}